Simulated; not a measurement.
{"material": "amorphous Ta₅₀Ti₄₀Bi₁₀ oxide", "nominal_atomic_percent": {"Bi": 3.12, "O": 68.75, "Ta": 15.62, "Ti": 12.5}, "how_its_cells_were_made": "The learned potential PET-MAD-S 1.6 cooled 6 melts of about 96 atoms (starting temperature 3700 to 4400 K) at 81 to 96 K/ps, with its pressure corrected to DFT's, to 45% of their starting temperature, and then to 300 K in a few ps. VASP, in r²SCAN+rVV10 without spin, then relaxed each glass's atoms and volume at 0 K. Springs kept the hot anions from pairing. So fast a quench leaves more disorder than a real glass has, and the composition may really crystallise or unmix.", "cell": "Number 6 of 6. One cell's values scatter about the glass's.", "atoms_in_the_cell": {"Bi": 3, "O": 66, "Ta": 15, "Ti": 12}, "structure": {"method": "A learned potential's quench, last relaxed in r²SCAN+rVV10 by our DFT code.", "cubic_cell_side_angstrom": 10.806, "positions_angstrom": {"Bi": [[6.5, 4.44, 3.55], [10.31, 10.3, 5.33], [1.08, 0.35, 2.24]], "O": [[4.56, 5.74, 7.76], [9.49, 3.84, 7.45], [9.87, 0.87, 3.48], [5.02, 3.03, 7.09], [9.08, 2.53, 10.16], [2.24, 6.88, 2.28], [4.12, 5.27, 0.24], [8.65, 3.2, 3.63], [9.39, 8.4, 3.85], [2.55, 4.5, 3.17], [6.51, 1.47, 3.9], [8.19, 10.75, 5.59], [7.32, 2.61, 1.62], [9.68, 7.03, 1.54], [0.02, 10.5, 9.24], [6.5, 8.58, 4.71], [1.73, 10.43, 4.2], [2.99, 1.54, 2.66], [4.05, 1.81, 10.6], [5.09, 0.7, 8.72], [0.13, 3.47, 5.2], [4.59, 4.87, 5.04], [2.74, 10.08, 0.86], [4.64, 8.23, 7.25], [7.14, 8.54, 7.98], [7.63, 6.22, 3.85], [5.98, 10.47, 6.59], [9.62, 4.09, 1.23], [3.56, 7.94, 4.46], [3.48, 3.77, 8.87], [2.27, 3.08, 6.63], [4.21, 8.01, 1.02], [7.49, 10.17, 2.98], [10.8, 1.15, 6.76], [3.06, 10.35, 6.54], [6.88, 7.99, 1.64], [4.79, 3.14, 2.34], [0.56, 5.34, 10.43], [0.77, 2.88, 2.18], [10.66, 5.61, 3.46], [4.6, 10.68, 4.17], [0.49, 8.07, 10.47], [3.52, 9.66, 9.28], [2.45, 5.69, 5.56], [8.68, 5.24, 9.85], [7.25, 5.86, 7.25], [8.42, 0.56, 1.09], [10.18, 6.18, 6.56], [6.85, 5.19, 1.23], [8.72, 9.45, 10.56], [2.62, 7.02, 10.09], [6.07, 9.84, 10.41], [0.16, 1.29, 0.28], [6.46, 3.38, 9.73], [1.28, 8.27, 7.61], [0.8, 8.85, 2.09], [9.53, 9.33, 7.28], [5.36, 0.23, 1.56], [8.15, 0.58, 8.64], [9.61, 7.2, 8.85], [6.01, 6.91, 9.88], [0.89, 7.72, 4.85], [4.99, 6.08, 2.81], [2.13, 3.65, 0.29], [0.63, 3.06, 9.01], [1.9, 5.47, 7.91]], "Ta": [[5.39, 6.53, 0.85], [2.25, 8.18, 0.84], [4.97, 2.59, 8.95], [2.45, 5.2, 9.8], [4.37, 10.74, 10.61], [3.65, 4.42, 6.73], [8.94, 5.53, 7.93], [0.16, 3.17, 0.12], [3.38, 6.15, 3.82], [0.42, 2.86, 7.07], [5.92, 7.08, 8.03], [9.33, 0.47, 10.13], [10.41, 3.79, 3.45], [7.82, 3.77, 0.3], [1.11, 6.8, 6.45]], "Ti": [[10.75, 7.47, 3.07], [10.7, 8.8, 8.69], [10.05, 6.64, 10.67], [3.19, 9.71, 4.84], [7.62, 7.92, 3.44], [4.9, 1.33, 2.86], [8.17, 1.27, 2.85], [7.78, 10.13, 7.38], [7.28, 9.72, 0.96], [4.37, 9.98, 7.66], [6.49, 10.41, 4.76], [2.97, 3.28, 1.97]]}}, "density": {"method": "The volume that VASP's r²SCAN+rVV10 gave after the learned potential's quench.", "known_error": "It was 4% from the measured density (root mean square) in 45 oxide glasses and dense films.", "g_per_cm3": 6.54}, "thermal_conductivity": {"method": "Calculated by the harmonic theory of Allen and Feldman, in r²SCAN+rVV10 without spin, by our plane-wave PAW DFT code. That relaxed the cell's atoms again at its volume, to 0.003 eV/Å, and found its force constants by perturbation theory, at 500 eV and Γ. They were interpolated to 4×4×4 wavevectors, with the long-ranged forces of the Born charges. A mode's diffusivity sums its couplings to the others by the heat flux, and we gave that sum's delta function a Gaussian's standard deviation of 1.2 meV, which is four spacings of the lower half of the modes. The modes have Bose–Einstein statistics, and the structure is frozen at every temperature. Anharmonicity, the long free paths of sound waves, any electrons' heat and a film's interfaces are left out.", "known_error": "It usually reads low, and it failed its check on films. For about 55 bulk oxide glasses at room temperature, it gave a median 0.8 of the measured value, and 0.65 to 1.1 for eight in ten. About a quarter of those were measured as diffusivities, which we multiplied by our own heat capacities. For 19 oxide and nitride films the median was 0.8 too, but that range was 0.5 to 1.6, and it predicted the changes between one laboratory's films no better than assuming none. In–Zn and In–Ga–Zn oxides read 0.45 to 0.75, and no oxide of Hf or Zr could be checked. Other temperatures are nearly unchecked, and the cold values can be much lower still, as Si₃N₄'s was at 100 K.", "at_300_k_w_per_m_k": 0.789, "along_x_y_and_z_at_300_k_w_per_m_k": [0.764, 0.73, 0.873], "by_temperature_w_per_m_k": {"100 K": 0.387, "150 K": 0.537, "200 K": 0.648, "250 K": 0.729, "300 K": 0.789, "400 K": 0.866, "500 K": 0.911, "600 K": 0.938}}, "dielectric_response": {"method": "Perturbation theory in r²SCAN+rVV10 by our DFT code, on a shifted 2×2×2 mesh, with the ions' part from the harmonic modes at Γ. One soft mode can dominate that part in a cell.", "known_error": "These weren't themselves checked against measurements. In 356 oxide cells both constants were a median 2% above those of a method in VASP, whose static constant erred by about 25% against measured oxides. That one was 1.6 to 1.8 times too high for five of nine films with much La or Zr, and only 0.4 to 0.6 of the four highest measured constants, those of Nb₂O₅, SrTa₂O₆, LaLuO₃ and a bismuth borate.", "electronic_dielectric_constant": 4.84, "static_dielectric_constant": 25.2, "mean_born_charges_e": {"Bi": 5.21, "O": -2.57, "Ta": 6.3, "Ti": 4.98}}, "run_times": ["r²SCAN+rVV10 relaxation, perturbation theory with a field and Allen–Feldman sums in our DFT code (96 atoms): 533 s on 16 vCPUs (AMD EPYC)."]}